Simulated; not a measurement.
{"formula": "Cr2GaC", "space_group": "R3m", "property": "plasma frequency and Fermi velocity", "method": {"name": "r²SCAN", "program": "The DFT code and BoltzTraP2 26.3.1", "known_error": "In our tests on 28 metals, its plasma frequencies missed the measured ones by 13% in the median and were mostly too high, most of all in the magnets Fe and FeSn, at 1.7 and 2.6 times the measured."}, "notes": ["BoltzTraP2 interpolated the bands from 853 irreducible k-points. The sums over the Fermi surface are at 300 K, without spin–orbit coupling, averaged over magnetic domains. The plasma frequency is Drude's, unscreened. All electrons are taken to have one mean free path λ, which isn't calculated. Correlations that make electrons heavier are left out.", "These are the figures of the magnetic order that is given, and can change much with that order.", "The remaining notes are on the crystal's structure and ground state.", "r²SCAN puts the magnetic metals Cr, Fe and Co too low in energy beside many of their compounds, so one that has been made can seem unstable, most of all where that element is among its competing phases.", "A non-collinear magnetic order, of which none was calculated, may be lower.", "r²SCAN can give a metal moments that are too large, or that the real one lacks, and can choose the wrong order."], "caution": "The crystal's structure or ground state is in some doubt; see the notes after the results.", "structure": {"cell": {"a": 2.866, "c": 19.238}, "sites": [["Cr", "3a", 0, 0, 0], ["Cr", "3a", 0, 0, 0.2167], ["Ga", "3a", 0, 0, 0.4415], ["C", "3a", 0, 0, 0.6086]], "relaxed_in": "r²SCAN", "starting_structure": "a calculated one from the Alexandria database"}, "values": {"plasma_frequency_eV": 1.94, "rms_fermi_velocity_1e5_m_per_s": 1.94, "resistivity_times_mean_free_path_1e-16_ohm_m2": 27.6, "lowest_plasma_frequency_eV": 1.34, "highest_plasma_frequency_eV": 2.18, "resistivity_times_mean_free_path_along_best_axis_1e-16_ohm_m2": 22.8, "resistivity_times_mean_free_path_along_worst_axis_1e-16_ohm_m2": 48.2}, "ground_state": {"method": "r²SCAN", "program": "dft", "energy_above_hull_meV_per_atom": 31, "magnetic_order": "antiferromagnetic"}, "notes_on_the_results": {"notes": ["The plasma frequency is 2.18 eV in the ab plane and 1.34 along c, with a root mean square of 1.94. On their own k-mesh, these sums have 0.44 states per eV and atom at the Fermi level.", "The resistivity times λ is 22.8 × 10⁻¹⁶ Ω m² in the ab plane and 48.2 along c, with a harmonic mean of 27.6.", "The remaining notes are on the crystal's structure and ground state.", "The crystal lies 31 meV per atom above another structure of this formula, one from the Materials Project in space group P6_3/mmc.", "In its magnetic order, a distortion strains the crystal by up to 0.7% and shifts atoms by up to 0.04 Å, which is averaged out in the structure that is given."]}, "run_times": {"this_property": ["r²SCAN single point with band energies, 6 runs (16 atoms, 1,568 k-points, spin-polarised): from 96 s (bands at 426 k-points) to 2.4 min (bands at 320 k-points) on 16 vCPUs (AMD EPYC), summing to 12 min.", "BoltzTraP2, band interpolation and Boltzmann transport, 3 runs (16 atoms, 16 bands): from 5 s (126 irreducible k-points) to 7 s (853 irreducible k-points) on 4 vCPUs (Intel Xeon), summing to 17 s.", "Together these used 3.3 vCPU-hours."]}}